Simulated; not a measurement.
{"formula": "Pd2Ag2Ga7", "space_group": "C2/m", "property": "orbital make-up of the electronic states", "method": {"name": "r²SCAN, with Löwdin's projections of the states", "program": "our DFT code", "known_error": "In our tests on 61 crystals, our DFT code and VASP agreed within 0.05 eV on a centre and 1 point on a share nine times in ten, but another choice of orbitals often changes a share by 10 to 60% of itself, and typically moves a centre by 0.1 eV, or by 0.3 for an early metal's d and 0.7 for a metal's p."}, "notes": ["Our DFT code projects the states on free atoms' orbitals, made orthogonal by Löwdin's method, and our own script averages over energy, so counts and shares are approximate.", "A shell's centre is the mean energy of the middle 80% of its filled states, over all its element's atoms, and its marks are the means around their 10% and 90% points. Its count includes its share of the bonds, so a formally empty shell has one too.", "Energies are from the Fermi level, and states are counted down to −12 eV, or −17 for Ga 4s and Ga 4p. A shell may have gaps between its marks, so its centre is a mean and needn't be a level. Weight in a distant band can pull a mark far out, and the centre too.", "Densities of states are of both spins, and are converged to about 5%, except beside narrow peaks and in dips. Those at the Fermi level are averaged over about 0.1 eV, so beside a steep edge they take in its tail.", "The rest of the states lies in shells that aren't named, such as most elements' outer s, or in no orbital, as between the atoms. Most metals' empty p shells aren't projected on, so their neighbours' counts and shares take in part of that weight."], "structure": {"cell": {"a": 6.291, "b": 7.749, "c": 7.674, "beta": 104.14}, "sites": [["Pd", "4i", 0.398, 0, 0.6529], ["Ag", "4g", 0, 0.3096, 0], ["Ga", "2c", 0, 0, 0.5], ["Ga", "4i", 0.1198, 0, 0.8718], ["Ga", "8j", 0.2349, 0.312, 0.6785]], "relaxed_in": "r²SCAN", "starting_structure": "a calculated one from the Alexandria database"}, "values": {"filled_shells": {"Pd 4d": {"electrons_per_atom": 9.2, "centre_eV": -3.96, "lower_mark_eV": -5.8, "upper_mark_eV": -2.3}, "Ag 4d": {"electrons_per_atom": 9.7, "centre_eV": -5.4, "lower_mark_eV": -6.5, "upper_mark_eV": -4.0}, "Ga 4s": {"electrons_per_atom": 1.2, "centre_eV": -6.1, "lower_mark_eV": -10.2, "upper_mark_eV": -1.1}, "Ga 4p": {"electrons_per_atom": 2.0, "centre_eV": -4.26, "lower_mark_eV": -8.9, "upper_mark_eV": -0.8}}, "states_at_the_fermi_level_per_eV_per_atom": 0.27, "mean_states_per_eV_per_atom_in_ranges_from_the_fermi_level": {"−1.5 to 0 eV": 0.32, "−0.3 to 0 eV": 0.28, "0 to 0.3 eV": 0.24, "0 to 1.5 eV": 0.31}, "shares_at_the_fermi_level_percent": {"Ga 4p": 49, "Ga 4s": 27, "Pd 4d": 13, "Ag 4d": 4, "the rest": 7}, "states_at_the_fermi_level_per_eV_per_atom_of_its_element": {"Pd 4d": 0.2, "Ag 4d": 0.056, "Ga 4s": 0.11, "Ga 4p": 0.21}}, "ground_state": {"method": "r²SCAN", "program": "our DFT code", "energy_above_hull_meV_per_atom": 85, "magnetic_order": "none"}, "notes_on_the_results": {"notes": ["Within 1.5 eV of the Fermi level the density of states, per eV and atom and averaged over about 0.1 eV, is highest (0.40) at −1.35 eV. Within 1.5 eV of the Fermi level it is lowest (0.24) at +0.20 eV."]}, "run_times": {"this_property": ["Our DFT code, r²SCAN single point with density of states (11 atoms, 320 k-points, 1,764-point k-mesh for the density of states): 51 s on 16 vCPUs (Intel Xeon)."]}}